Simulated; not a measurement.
{"molecule": "Ge(vinyl)4", "what": "The cross section and rate for the ionisation of tetravinylgermane by electrons, with its polarisability, in the gas", "formula": "C8H12Ge", "ligands": {"vinyl": "vinyl"}, "about": "Each species is calculated as one molecule in vacuum, in its lowest form found. Molecules are chosen to fill series, and some have never been made.", "series": ["The ions of M(vinyl)4, in the gas", "The ions of GeX4, in the gas", "The ions of GeH₄₋ₙ(vinyl)ₙ, in the gas", "The ions of GeMe₄₋ₙ(vinyl)ₙ, in the gas", "The ions of Ge(vinyl)ₙ, in the gas"], "method": {"structure": "The lowest form found of the neutral, a singlet, from starts that the learned potential OrbMol-v2 proposed. It was relaxed in ωB97X-D3(BJ), in PySCF.", "cross_section": "The binary-encounter-Bethe (BEB) model of Kim and Rudd (Phys. Rev. A 50, 3954), a formula with no fitted constant, on the binding and kinetic energies of Hartree–Fock orbitals from PySCF 2.15.1. Those are in def2-TZVP. The level with the largest share (85%) of the orbital that ωB97X-D3(BJ)'s ion lacks is moved to ωB97M-V's vertical ionisation energy, as is any that lies above that, and the others keep Hartree–Fock's energies, which are often too deep. The rates depend strongly on those levels, so they're rougher than the peak. It's the total over all the ions that a collision gives, but leaves out excitation followed by autoionisation. Orbitals of like energies are listed together. Atoms beyond Ne have that basis uncontracted, and SBKJC core potentials, after Huo and Kim (Chem. Phys. Lett. 319, 576). Ionisation from those cores is left out.", "on_G₀W₀'s_levels": "The same sum, on ωB97X-D3(BJ)'s orbitals in that basis, with their binding energies from PySCF's G₀W₀ (density-fitted, by analytic continuation), and with no level moved. Each estimates a band of the photoelectron spectrum, without spin–orbit coupling, though beyond about 20 eV a real band often breaks up into satellites. Levels that DFT puts deeper than 40 eV only keep DFT's energies, and are marked so. A level's make-up is Löwdin's, in the free atoms' orbitals.", "dipole_and_polarisability": "ωB97M-V without its VV10 term, in PySCF, with all electrons in x2c-TZVPPall and diffuse functions. The polarisability is the electronic part alone, from the dipole in small static fields."}, "checks_against_measurements": ["On 13 measured peak cross sections of main-group molecules (etchants, CO2 and halides of Si, Ga, Ge and Sn), BEB on Hartree–Fock's levels is off by a mean of 1.54 Å² (20.6%), and it misses the limits that were set beforehand (20% in values, 50% in their differences, and 85% of those with the right sign). Its mean signed error is -9.8%, and its largest is 3.71 Å². Its differences between related molecules are 38% off, and 10 of the 11 that are clearly not zero have the right sign. On those 13, BEB on G₀W₀'s levels is off by 22.7%, and misses the limits too. On 7 more (alcohols, oxides of nitrogen and C2H2), which are too few to judge, the two are off by 12.5% and 20.6%, or 16.1% and 19.5% with a rough value for SiMe4.", "The rates, and the cross sections away from the peak, aren't checked.", "On 240 measured photoelectron bands up to 20 eV, of 50 small closed-shell molecules with no metal (matched in order), G₀W₀ is off by a mean of 0.24 eV (1.6%) and at most 1.0 eV, which passes the limit of 3% that was set beforehand. On 58 measured first bands of closed shells, many with heavy atoms, G₀W₀ is off by a mean of 0.15 eV (1.3%) and at most 0.5 eV, which passes the limit of 3% that was set beforehand. Radicals' aren't checked.", "On 16 measured polarisabilities (of hydrides, halides, three metallocenes and OsO4), ωB97M-V is off by a mean of 0.31 Å³ (3.6%), which passes the limit of 6% that was set beforehand, as do its trends. It had no case like this one, so this counts as unchecked."], "vertical_ionisation_energy_eV": {"ωB97M-V": 9.56, "PBE0-D3(BJ)": 9.11, "r²SCAN-D4": 8.84, "B2GP-PLYP-D3(BJ)": 9.47}, "Hartree–Fock_orbitals_[binding_eV,kinetic_eV,electrons]": [[10.0, 27.5, 4, "moved to the ionisation energy"], [10.2, 26.7, 4], [11.7, 28.3, 6], [14.3, 27.4, 2], [15.2, 32.4, 6], [16.3, 32.1, 2], [16.9, 26.5, 6], [18.4, 24.7, 2], [20.9, 33.1, 6], [22.2, 27.8, 2], [27.8, 40.8, 6], [28.4, 36.9, 2], [305.5, 435.9, 16]], "BEB_cross_section_Å²": {"10 eV": 0.139, "12 eV": 1.4, "15 eV": 4.02, "20 eV": 8.79, "30 eV": 16.0, "50 eV": 21.7, "70 eV": 22.7, "100 eV": 21.8, "200 eV": 17.0, "500 eV": 9.8, "1000 eV": 5.9}, "its_peak": {"eV": 70, "Å²": 22.7}, "BEB_rate_coefficient_for_Maxwellian_electrons_m³_per_s": {"kT = 2 eV": {"value": 7e-16, "with_the_methods'_highest_and_lowest_ionisation_energies": [7e-16, 9.1e-16]}, "kT = 3 eV": {"value": 5.4e-15, "with_the_methods'_highest_and_lowest_ionisation_energies": [5.4e-15, 6.3e-15]}, "kT = 5 eV": {"value": 3.3e-14, "with_the_methods'_highest_and_lowest_ionisation_energies": [3.3e-14, 3.6e-14]}, "kT = 10 eV": {"value": 1.6e-13, "with_the_methods'_highest_and_lowest_ionisation_energies": [1.6e-13, 1.7e-13]}}, "on_G₀W₀'s_levels": {"G₀W₀_levels_[binding_eV,kinetic_eV,electrons,make-up]": [[9.9, 30.2, 4, "88% C 2p"], [10.1, 28.8, 4, "92% C 2p"], [10.9, 28.7, 4, "64% C 2p"], [11.1, 27.2, 2, "67% C 2p"], [13.3, 28.0, 2, "52% C 2p, 41% H 1s"], [14.0, 33.1, 6, "66% C 2p, 26% H 1s"], [15.0, 32.6, 2, "69% C 2p, 23% H 1s"], [15.6, 26.8, 6, "68% C 2p, 25% H 1s"], [16.8, 25.9, 2, "60% C 2p, 22% H 1s"], [18.7, 33.9, 6, "32% C 2s, 31% H 1s"], [19.7, 27.8, 2, "36% C 2p, 27% C 2s"], [23.9, 41.5, 6, "65% C 2s"], [24.4, 36.5, 2, "64% C 2s"], [279.5, 435.5, 16, "99% C 1s", "DFT's"]], "BEB_cross_section_Å²": {"10 eV": 0.0376, "12 eV": 1.49, "15 eV": 4.4, "20 eV": 9.96, "30 eV": 18.0, "50 eV": 23.9, "70 eV": 24.9, "100 eV": 23.8, "200 eV": 18.4, "500 eV": 10.6, "1000 eV": 6.37}, "its_peak": {"eV": 68, "Å²": 24.9}, "BEB_rate_coefficient_for_Maxwellian_electrons_m³_per_s": {"kT = 2 eV": 7.4e-16, "kT = 3 eV": 5.8e-15, "kT = 5 eV": 3.7e-14, "kT = 10 eV": 1.8e-13}, "agreement": "Its first level, at 9.83 eV, is 3% above ωB97M-V's vertical ionisation energy. Its peak is 10% above that on Hartree–Fock's levels, and its rate at kT = 3 eV is 9% above theirs."}, "in_ωB97M-V": {"dipole_moment_D": 0.17, "mean_polarisability_Å³": 19.2}, "atoms_in_ωB97X-D3(BJ)_Å": "Ge 0.000 0.000 0.000; C 0.324 -1.944 2.107; C -0.373 -1.610 1.017; H 0.119 -2.860 2.676; H 1.137 -1.310 2.482; H -1.176 -2.278 0.680; C 1.602 -1.674 -1.726; C 1.004 -0.486 -1.590; H 1.543 -2.436 -0.940; H 2.175 -1.941 -2.623; H 1.089 0.249 -2.401; C -1.832 2.200 -0.386; C -1.656 0.880 -0.501; H -1.044 2.853 0.010; H -2.765 2.695 -0.682; H -2.476 0.275 -0.908; C 2.359 1.434 0.842; C 1.063 1.211 1.080; H 2.879 0.946 0.009; H 2.960 2.108 1.465; H 0.586 1.717 1.929", "run_times": ["ωB97X-D3(BJ) relaxations of a neutral species, with its vibrations, and its single points in four functionals and with spin–orbit coupling, and its ions at that structure, its Hartree–Fock orbitals and its dipole in small fields, in PySCF (21 atoms): 1,011 s on 8 vCPUs (AMD EPYC).", "ωB97X-D3(BJ) single points of a neutral and its cation, with the neutral's Hartree–Fock orbitals and G0W0 levels, in PySCF (21 atoms): 294 s on 8 vCPUs (AMD EPYC)."]}